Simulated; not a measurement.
{"material": "amorphous Si₀.₆La₀.₄O₁.₈ on monolayer MoTe₂", "family": "amorphous insulators on monolayer channels", "design": {"channel": "MoTe2", "host": "Si", "guest": "La", "share": 0.4, "nitrogen": 0}, "what": "one cell of amorphous Si₀.₆La₀.₄O₁.₈", "formula": "La16O72Si24", "method": "Quenched from the melt with the learned potential PET-MAD, which also gave the vibrations, and relaxed with its cell in r²SCAN (our DFT code). The gap with vibrations is from one snapshot, so its difference from the gap at rest is noisy. A gap is at Γ. It passes over one filled level for every 20 anions, and up to as many empty ones that are spread over fewer than ten atoms. The optical permittivity is from r²SCAN in VASP.", "check_against_measurements": {"summary": "This method failed its check, against 20 barriers for holes by photoemission on MoS₂ and WS₂ of one or more layers. A change of insulator was 1.31 eV off (root mean square), where 0.5 was allowed and predicting no change gives 1.28. The values were 1.0 eV off, and the worst, one each of TiO₂ and ZnO, 2.5 eV. Three changes of channel on silica were 0.95 eV off, against 0.57. Six conduction edges by internal photoemission were from 0.4 eV too low to 1.4 eV too high. These figures are from before hydrogen was tethered to the anions in the melt. The channel's gap, which the barrier for electrons subtracts, is unchecked, as are the density, the permittivity and the bonds.", "properties": {}}, "caveats": ["By our own rule, a cell is partly crystallised if its cations' strongest Bragg peak is over half a perfect crystal's. Glassy ones have 0.15 to 0.4 of it, and some lie between.", "The hybrid's gaps of these glasses can miss those of real films by about 2 eV either way. Silica's is 9.9 eV against a measured 8.9 (Afanas'ev and Stesmans, 2000)."], "quench_ps": 13.8, "partly_crystallised": false, "density_g_cm3": 4.151, "optical_permittivity_zz": 3.018, "gap_ev": {"r2scan": 5.129, "hse06": 6.299, "dielectric_dependent_pbe0": 7.837, "dielectric_dependent_pbe0_with_vibrations": 7.383}, "cations": {"La": {"anions_around": 7.438, "median_bond_angstrom": 2.514}, "Si": {"anions_around": 4.0, "median_bond_angstrom": 1.627}}, "largest_force_left_ev_angstrom": 0.055, "structure_from_learned_potential": {"lattice_angstrom": [[11.735, 0.0, 0.0], [0.0, 11.735, 0.0], [0.0, 0.0, 11.735]], "sites_fractional": [["Si", 0.2982, 0.7362, 0.0457], ["La", 0.1578, 0.2649, 0.6542], ["O", 0.6288, 0.4552, 0.7047], ["Si", 0.5518, 0.5464, 0.3337], ["O", 0.166, 0.5366, 0.3013], ["O", 0.5304, 0.0976, 0.0529], ["Si", 0.4538, 0.1567, 0.9571], ["Si", 0.7245, 0.7277, 0.0521], ["Si", 0.8503, 0.2069, 0.5862], ["O", 0.8134, 0.0715, 0.9221], ["Si", 0.3019, 0.2704, 0.4187], ["O", 0.99, 0.5298, 0.8672], ["O", 0.474, 0.9264, 0.2982], ["O", 0.3761, 0.7838, 0.1497], ["O", 0.3079, 0.7574, 0.7509], ["O", 0.7125, 0.001, 0.7326], ["O", 0.191, 0.4172, 0.7838], ["O", 0.2286, 0.6244, 0.0772], ["O", 0.7784, 0.801, 0.9495], ["Si", 0.7161, 0.4975, 0.1195], ["O", 0.5953, 0.4407, 0.4101], ["O", 0.1174, 0.1054, 0.8058], ["O", 0.62, 0.6836, 0.6335], ["Si", 0.0372, 0.5308, 0.3515], ["O", 0.2745, 0.9735, 0.2342], ["Si", 0.9046, 0.6889, 0.4986], ["O", 0.1101, 0.9986, 0.6113], ["O", 0.7282, 0.8108, 0.1611], ["O", 0.7892, 0.3271, 0.577], ["O", 0.5631, 0.1373, 0.6378], ["O", 0.2165, 0.1734, 0.4726], ["Si", 0.4986, 0.6254, 0.9513], ["Si", 0.5228, 0.6738, 0.5328], ["La", 0.1319, 0.206, 0.0038], ["O", 0.5955, 0.6797, 0.0312], ["O", 0.1161, 0.631, 0.7239], ["Si", 0.1816, 0.7541, 0.7019], ["Si", 0.8632, 0.2911, 0.1029], ["O", 0.1068, 0.8528, 0.7735], ["La", 0.2694, 0.6183, 0.4561], ["La", 0.8287, 0.4007, 0.7854], ["Si", 0.6448, 0.5871, 0.7329], ["O", 0.2947, 0.7939, 0.3597], ["O", 0.8226, 0.582, 0.5153], ["O", 0.0171, 0.73, 0.9993], ["O", 0.0764, 0.8676, 0.1697], ["La", 0.668, 0.8767, 0.345], ["O", 0.0183, 0.9517, 0.9732], ["O", 0.484, 0.3385, 0.1399], ["Si", 0.5238, 0.3818, 0.017], ["La", 0.4587, 0.1395, 0.2266], ["O", 0.9887, 0.2944, 0.1566], ["O", 0.8402, 0.0093, 0.2963], ["O", 0.5079, 0.2847, 0.9214], ["La", 0.0338, 0.5362, 0.0716], ["La", 0.8014, 0.4293, 0.3978], ["O", 0.8722, 0.3206, 0.9701], ["La", 0.9187, 0.734, 0.8155], ["Si", 0.0749, 0.9898, 0.7447], ["O", 0.0022, 0.4197, 0.6818], ["La", 0.2688, 0.9514, 0.496], ["O", 0.7994, 0.1701, 0.1434], ["O", 0.3662, 0.2306, 0.6824], ["O", 0.0293, 0.6357, 0.4468], ["O", 0.7713, 0.0974, 0.5425], ["O", 0.651, 0.4387, 0.0114], ["O", 0.2901, 0.3823, 0.5013], ["O", 0.6229, 0.9331, 0.5377], ["O", 0.9333, 0.7663, 0.6113], ["O", 0.0136, 0.407, 0.4099], ["Si", 0.0826, 0.4975, 0.766], ["La", 0.9425, 0.9493, 0.4976], ["O", 0.2189, 0.8394, 0.9993], ["O", 0.8471, 0.1855, 0.729], ["O", 0.8525, 0.7891, 0.4144], ["O", 0.2598, 0.2835, 0.2866], ["O", 0.4469, 0.5609, 0.5523], ["Si", 0.0838, 0.8459, 0.0293], ["O", 0.4499, 0.5013, 0.991], ["La", 0.4727, 0.8357, 0.7383], ["La", 0.8485, 0.9671, 0.0759], ["O", 0.7895, 0.3928, 0.1708], ["La", 0.4957, 0.3627, 0.5718], ["O", 0.6396, 0.5465, 0.2236], ["La", 0.0493, 0.2214, 0.3383], ["O", 0.6424, 0.1008, 0.2978], ["O", 0.165, 0.3893, 0.0476], ["O", 0.4406, 0.7815, 0.5487], ["O", 0.9316, 0.9788, 0.7431], ["Si", 0.4369, 0.1169, 0.7032], ["O", 0.4191, 0.5525, 0.3061], ["O", 0.3954, 0.7148, 0.9485], ["Si", 0.7744, 0.1321, 0.2809], ["O", 0.9766, 0.1817, 0.5414], ["O", 0.1879, 0.7781, 0.5671], ["O", 0.0958, 0.0933, 0.1742], ["O", 0.8356, 0.2301, 0.3536], ["Si", 0.1329, 0.9769, 0.2352], ["O", 0.7689, 0.6013, 0.7882], ["O", 0.3261, 0.1735, 0.0068], ["La", 0.3052, 0.4497, 0.1674], ["O", 0.583, 0.6687, 0.4048], ["O", 0.4337, 0.229, 0.419], ["Si", 0.826, 0.0603, 0.7906], ["O", 0.942, 0.5487, 0.2555], ["O", 0.7926, 0.6027, 0.0692], ["O", 0.3856, 0.999, 0.6536], ["Si", 0.6608, 0.0406, 0.6083], ["O", 0.095, 0.9802, 0.3682], ["O", 0.4609, 0.0839, 0.8367], ["Si", 0.3596, 0.8615, 0.2603], ["O", 0.5437, 0.6309, 0.8213]]}, "structure_after_r2scan": {"lattice_angstrom": [[12.0, -0.069, 0.332], [-0.069, 11.283, 0.058], [0.332, 0.058, 11.971]], "sites_fractional": [["Si", 0.2987, 0.7389, 0.0377], ["La", 0.1477, 0.2546, 0.6453], ["O", 0.6241, 0.4506, 0.7061], ["Si", 0.5571, 0.5371, 0.3347], ["O", 0.1744, 0.5583, 0.3084], ["O", 0.4878, 0.0835, 0.0534], ["Si", 0.4415, 0.1576, 0.9521], ["Si", 0.7259, 0.7365, 0.0512], ["Si", 0.8515, 0.2061, 0.5833], ["O", 0.8025, 0.0693, 0.9211], ["Si", 0.3001, 0.27, 0.4255], ["O", 0.9676, 0.5309, 0.8735], ["O", 0.491, 0.9059, 0.2824], ["O", 0.3584, 0.7724, 0.1517], ["O", 0.3056, 0.7452, 0.7636], ["O", 0.7125, 0.9965, 0.7321], ["O", 0.1491, 0.387, 0.8386], ["O", 0.226, 0.6196, 0.0567], ["O", 0.7831, 0.8091, 0.9471], ["Si", 0.7276, 0.4951, 0.1199], ["O", 0.6011, 0.4296, 0.4099], ["O", 0.1136, 0.1044, 0.79], ["O", 0.6118, 0.6821, 0.6299], ["Si", 0.0425, 0.5542, 0.3471], ["O", 0.2972, 0.9759, 0.2494], ["Si", 0.9005, 0.6973, 0.5046], ["O", 0.1003, 0.9913, 0.6056], ["O", 0.732, 0.8189, 0.159], ["O", 0.7927, 0.3303, 0.574], ["O", 0.5623, 0.1331, 0.641], ["O", 0.2234, 0.1625, 0.4815], ["Si", 0.5081, 0.6329, 0.9558], ["Si", 0.5206, 0.6712, 0.5329], ["La", 0.1288, 0.2042, 0.9796], ["O", 0.5999, 0.6853, 0.0348], ["O", 0.1212, 0.6153, 0.7419], ["Si", 0.1861, 0.7426, 0.7141], ["Si", 0.8413, 0.2721, 0.0783], ["O", 0.1067, 0.8481, 0.7759], ["La", 0.2747, 0.6066, 0.4664], ["La", 0.8182, 0.3983, 0.7779], ["Si", 0.6435, 0.5881, 0.7283], ["O", 0.308, 0.7869, 0.3679], ["O", 0.8207, 0.5842, 0.5215], ["O", 0.0151, 0.7604, 0.003], ["O", 0.1076, 0.8774, 0.1668], ["La", 0.6743, 0.8755, 0.3495], ["O", 0.0469, 0.9895, 0.9869], ["O", 0.4744, 0.3325, 0.1427], ["Si", 0.527, 0.3786, 0.0246], ["La", 0.475, 0.1338, 0.2344], ["O", 0.955, 0.2073, 0.1079], ["O", 0.8377, 0.0138, 0.2779], ["O", 0.5206, 0.2806, 0.9282], ["La", 0.0276, 0.5553, 0.0702], ["La", 0.8057, 0.4374, 0.3967], ["O", 0.8416, 0.312, 0.9509], ["La", 0.915, 0.735, 0.811], ["Si", 0.0684, 0.9833, 0.7381], ["O", 0.0083, 0.4144, 0.688], ["La", 0.2705, 0.9468, 0.4987], ["O", 0.7488, 0.1778, 0.1421], ["O", 0.3666, 0.2333, 0.6852], ["O", 0.0239, 0.6528, 0.4467], ["O", 0.7715, 0.0956, 0.5412], ["O", 0.6536, 0.432, 0.0282], ["O", 0.2807, 0.3823, 0.5109], ["O", 0.6216, 0.9249, 0.5453], ["O", 0.9298, 0.7749, 0.6132], ["O", 0.0099, 0.4212, 0.3942], ["Si", 0.0691, 0.484, 0.7873], ["La", 0.951, 0.9633, 0.4814], ["O", 0.2293, 0.8468, 0.9864], ["O", 0.8481, 0.181, 0.723], ["O", 0.8484, 0.7986, 0.4221], ["O", 0.2594, 0.2959, 0.3009], ["O", 0.4479, 0.5513, 0.5527], ["Si", 0.0996, 0.8679, 0.0289], ["O", 0.4589, 0.5032, 0.9963], ["La", 0.4667, 0.8327, 0.7397], ["La", 0.8614, 0.9755, 0.0721], ["O", 0.8214, 0.3989, 0.1526], ["La", 0.5008, 0.3529, 0.5721], ["O", 0.6551, 0.5387, 0.2301], ["La", 0.0549, 0.2522, 0.2835], ["O", 0.6432, 0.0987, 0.3232], ["O", 0.122, 0.3808, 0.1245], ["O", 0.4373, 0.7791, 0.5511], ["O", 0.9296, 0.9698, 0.7584], ["Si", 0.433, 0.1147, 0.7053], ["O", 0.4292, 0.5395, 0.3058], ["O", 0.4081, 0.7257, 0.9511], ["Si", 0.7673, 0.1375, 0.2772], ["O", 0.9746, 0.1819, 0.5325], ["O", 0.1964, 0.764, 0.5811], ["O", 0.1475, 0.1107, 0.1685], ["O", 0.8381, 0.2384, 0.336], ["Si", 0.1607, 0.9884, 0.2335], ["O", 0.7658, 0.6062, 0.7735], ["O", 0.3152, 0.2001, 0.9736], ["La", 0.2994, 0.4546, 0.1722], ["O", 0.5837, 0.6638, 0.4057], ["O", 0.4295, 0.2298, 0.4191], ["Si", 0.8205, 0.0547, 0.7918], ["O", 0.9563, 0.5782, 0.2509], ["O", 0.7952, 0.6096, 0.0659], ["O", 0.378, 0.9968, 0.6552], ["Si", 0.6621, 0.0353, 0.6114], ["O", 0.1043, 0.9891, 0.3593], ["O", 0.4564, 0.0792, 0.8347], ["Si", 0.3702, 0.851, 0.2614], ["O", 0.5537, 0.6375, 0.8265]]}, "run_times": ["r²SCAN and HSE06 on the channel in our DFT code, 2 runs (3 to 12 atoms): 17 to 235 s each on 16 vCPUs (AMD EPYC, Intel Xeon).", "melt, quench and vibrations of the glass with PET-MAD, 6 runs (112 atoms): 1,949 to 2,708 s each on 4 vCPUs (AMD EPYC).", "r²SCAN relaxation of the glass in our DFT code, 6 runs (112 atoms): 209 to 543 s each on 16 vCPUs (AMD EPYC).", "levels of the glass in our DFT code, once with HSE06 and twice with dielectric-dependent PBE0, 6 runs (112 atoms): 307 to 638 s each on 16 vCPUs (AMD EPYC).", "melt and quench of the film with PET-MAD, 16 runs (152 atoms): 1,329 to 2,670 s each on 4 vCPUs (AMD EPYC, Intel Xeon).", "relaxation of the sheet on the film with PET-MAD and D3, 16 runs (188 atoms): 580 to 954 s each on 4 vCPUs (AMD EPYC).", "r²SCAN+rVV10 relaxation of the stack in our DFT code, 16 runs (188 atoms): 109 to 526 s each on 16 vCPUs (AMD EPYC, Intel Xeon)."]}